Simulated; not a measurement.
{"formula": "Cd2GeAs4", "space_group": "Pnma", "property": "elastic stiffness", "method": {"name": "r²SCAN, from the stresses under strains of about 1% with the atoms relaxed, at 0 K", "program": "dft", "known_error": "In our tests of r²SCAN on semiconductors and insulators without moments, the bulk modulus was typically 6% from the measured one (167 crystals), and the shear modulus 4%, mostly too high (57)."}, "notes": ["The constants are the independent ones, in Voigt's notation, with x along a and y in the plane of a and b.", "The first three moduli are a polycrystal's, as Hill's means of Reuss's and Voigt's bounds, and they give the sound speeds and the Debye temperature. The hydrostatic bulk modulus is a single crystal's, in the limit of zero pressure. The minimum conductivity is Cahill's estimate of what vibrations alone would carry in the same solid fully disordered, at high temperature, and isn't the crystal's.", "An elastically stable crystal can still have unstable vibrations."], "caution": "The crystal's structure or ground state is in some doubt; see the notes after the results.", "structure": {"cell": {"a": 7.292, "b": 7.466, "c": 12.738}, "sites": [["Cd", "8d", 0.0948, 0.021, 0.1298], ["Ge", "4c", 0.4184, 0.25, 0.9184], ["As", "4c", 0.0942, 0.25, 0.9622], ["As", "4c", 0.1103, 0.25, 0.4219], ["As", "8d", 0.0439, 0.5108, 0.6749]], "relaxed_in": "r²SCAN", "starting_structure": "a measured one from the Crystallography Open Database"}, "values": {"bulk_modulus_GPa": 49.8, "shear_modulus_GPa": 22.2, "young_modulus_GPa": 58.0, "poisson_ratio": 0.31, "elastically_stable": true, "elastic_constants_GPa": {"C11": 71.0, "C12": 22.5, "C13": 38.0, "C22": 98.5, "C23": 37.9, "C33": 88.5, "C44": 22.0, "C55": 22.9, "C66": 16.2}, "density_g_per_cm3": 5.72, "hydrostatic_bulk_modulus_GPa": 49.0, "bulk_modulus_bounds_GPa": [49.0, 50.5], "shear_modulus_bounds_GPa": [21.6, 22.9], "universal_anisotropy_index": 0.33, "bulk_over_shear_modulus": 2.24, "young_moduli_along_x_y_z_GPa": [54.2, 81.6, 60.8], "linear_compressibilities_along_x_y_z_per_TPa": [9.73, 6.21, 4.46], "longitudinal_sound_speed_km_per_s": 3.73, "transverse_sound_speed_km_per_s": 1.97, "mean_sound_speed_km_per_s": 2.2, "debye_temperature_K": 225, "minimum_lattice_thermal_conductivity_W_per_m_K": 0.5}, "ground_state": {"method": "r²SCAN", "program": "dft", "energy_above_hull_meV_per_atom": 2, "magnetic_order": "none"}, "notes_on_the_results": {"notes": ["The remaining notes are on the crystal's structure and ground state.", "In r²SCAN, a gap as narrow as this crystal's is often half the real one, or less."]}, "run_times": {"this_property": ["r²SCAN relaxation in a fixed cell for the elastic constants, 7 runs (28 atoms, 320 k-points): from 3.2 min (2 steps) to 11 min (6 steps) on 16 vCPUs (AMD EPYC), summing to 61 min.", "r²SCAN single point for the elastic constants (28 atoms, 320 k-points): 86 s on 16 vCPUs (AMD EPYC).", "Together these used 17 vCPU-hours."]}}